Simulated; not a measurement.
{"formula": "Gd7Ti8O26", "space_group": "P1", "property": "orbital make-up of the electronic states", "method": {"name": "r²SCAN+U (U = 1.4 eV on Ti), with Löwdin's projections of the states", "program": "our DFT code", "known_error": "In our tests on eleven compounds of Cr to Ni, VASP's U, which acts on other orbitals than our DFT code's, gave the d states 1 to 9 points more of the valence edge, in one made the lowest empty state another band's, and moved the d states' centre up by up to 0.4 eV and the anion's p down by up to 0.6 in the five where those were compared, while another choice of orbitals often changes a share by 10 to 60% of itself."}, "notes": ["Our DFT code projects the states on free atoms' orbitals, made orthogonal by Löwdin's method, and our own script averages over energy, so counts and shares are approximate.", "A shell's centre is the mean energy of the middle 80% of its filled states, over all its element's atoms, and its marks are the means around their 10% and 90% points. Its count includes its share of the bonds, so a formally empty shell has one too.", "What a shell has below the lowest energy that is counted, as in the 2s bands of N, O and F, is left out, so its count can be short.", "r²SCAN puts Gd's filled 4f states about 3 eV too high, and its empty ones too low.", "Energies are from the valence-band top, and states are counted down to −12 eV. A shell may have gaps between its marks, so its centre is a mean and needn't be a level. Weight in a distant band can pull a mark far out, and the centre too.", "The U lowers the filled states of the shell that it acts on and raises the empty ones, so these figures depend on its size.", "The shares of the highest filled and the lowest empty state are means over any states that are degenerate with them. Those within 0.3 eV can differ, since a flatter band nearby can outweigh that state.", "The rest of the states lies in shells that aren't named, such as most elements' outer s, or in no orbital, as between the atoms. Most metals' empty p shells aren't projected on, so their neighbours' counts and shares take in part of that weight.", "The d shell of Gd is wide enough to take in part of the neighbours' states, so its weight in the filled states can be too high.", "These states are calculated without spin–orbit coupling, which would split Gd 4f.", "The remaining notes are on the crystal's structure and ground state.", "In our tests on oxides, the gap in r²SCAN with a U missed measured ones by 0.5 eV on average, and was about as often too wide as too narrow.", "r²SCAN+U can choose the wrong magnetic order, or give one to a crystal that really has none."], "caution": "The crystal's structure or ground state is in some doubt; see the notes after the results.", "structure": {"cell": {"a": 7.191, "b": 7.257, "c": 10.25, "alpha": 89.46, "beta": 88.88, "gamma": 89.79}, "sites": [["Gd", "1a", 0, 0, 0], ["Gd", "1a", -0.01, 0.5085, 0.0003], ["Gd", "1a", 0.2204, 0.7599, 0.2679], ["Gd", "1a", 0.2523, 0.2314, 0.7361], ["Gd", "1a", 0.502, 0.5254, 0.5028], ["Gd", "1a", 0.5337, 0.0123, 0.4724], ["Gd", "1a", 0.762, 0.2563, 0.7324], ["Ti", "1a", 0.0127, 0.0138, 0.4963], ["Ti", "1a", 0.0336, 0.5167, 0.519], ["Ti", "1a", 0.2585, 0.7704, 0.756], ["Ti", "1a", 0.2606, 0.2604, 0.2432], ["Ti", "1a", 0.4993, 0.0238, 0.9956], ["Ti", "1a", 0.5064, 0.4722, 0.982], ["Ti", "1a", 0.7493, 0.7701, 0.7474], ["Ti", "1a", 0.751, 0.229, 0.2215], ["O", "1a", 0.0024, 0.2583, 0.8686], ["O", "1a", 0.0036, 0.7472, 0.8107], ["O", "1a", 0.0081, 0.2537, 0.1614], ["O", "1a", 0.0166, 0.7525, 0.1141], ["O", "1a", 0.0171, 0.7595, 0.4421], ["O", "1a", 0.0169, 0.2606, 0.5824], ["O", "1a", 0.1809, 0.4519, 0.3701], ["O", "1a", 0.2121, 0.0611, 0.3723], ["O", "1a", 0.2097, 0.9608, 0.6237], ["O", "1a", 0.2241, 0.5492, 0.629], ["O", "1a", 0.2888, 0.966, 0.8728], ["O", "1a", 0.3082, 0.0395, 0.1279], ["O", "1a", 0.3173, 0.4584, 0.1225], ["O", "1a", 0.3157, 0.5828, 0.8847], ["O", "1a", 0.4899, 0.7541, 0.3687], ["O", "1a", 0.4988, 0.2551, 0.8935], ["O", "1a", 0.5073, 0.2522, 0.6104], ["O", "1a", 0.5087, 0.7586, 0.6693], ["O", "1a", 0.5129, 0.2699, 0.3184], ["O", "1a", 0.7107, 0.9563, 0.8696], ["O", "1a", 0.7061, 0.0389, 0.118], ["O", "1a", 0.7012, 0.4356, 0.1082], ["O", "1a", 0.7041, 0.5587, 0.868], ["O", "1a", 0.7939, 0.542, 0.601], ["O", "1a", 0.8024, 0.9643, 0.6182], ["O", "1a", 0.8225, 0.1113, 0.3809]], "relaxed_in": "r²SCAN+U (U = 1.4 eV on Ti)", "starting_structure": "a calculated one from the Materials Project"}, "values": {"filled_shells": {"Gd 5d": {"electrons_per_atom": 1.1, "centre_eV": -4.55, "lower_mark_eV": -6.0, "upper_mark_eV": -2.8}, "Gd 4f": {"electrons_per_atom": 7.1, "centre_eV": -4.24, "lower_mark_eV": -4.7, "upper_mark_eV": -3.5}, "Ti 3d": {"electrons_per_atom": 1.9, "centre_eV": -5.06, "lower_mark_eV": -6.2, "upper_mark_eV": -2.6}, "O 2p": {"electrons_per_atom": 4.9, "centre_eV": -4.21, "lower_mark_eV": -6.0, "upper_mark_eV": -2.6}}, "shares_within_0.3_eV_of_the_valence_band_top_percent": {"Ti 3d": 78, "O 2p": 14, "Gd 5d": 1, "the rest": 7}, "shares_within_0.3_eV_of_the_conduction_band_bottom_percent": {"Ti 3d": 87, "O 2p": 7, "Gd 5d": 2, "Gd 4f": 1, "the rest": 3}, "shares_of_the_highest_filled_state_percent": {"Ti 3d": 78, "O 2p": 14, "Gd 5d": 1, "the rest": 6}, "shares_of_the_lowest_empty_state_percent": {"Ti 3d": 88, "O 2p": 6, "Gd 5d": 2, "Gd 4f": 1, "the rest": 4}, "other_spins_edge_below_the_valence_band_top_eV": 2.19, "other_spins_edge_above_the_conduction_band_bottom_eV": 0.03, "top_and_bottom_have_opposite_spins": false}, "ground_state": {"method": "r²SCAN+U", "program": "our DFT code", "energy_above_hull_meV_per_atom": 74, "magnetic_order": "ferrimagnetic", "kind_of_order_is_decided_in_this_method": false}, "notes_on_the_results": {"notes": ["The remaining notes are on the crystal's structure and ground state.", "The magnetic order is undecided, since the lowest states are too close to rank with confidence.", "The electrons with a U may settle in several states, and this is the lowest that a search found in this cell."]}, "run_times": {"this_property": ["Our DFT code, r²SCAN+U single point with density of states (41 atoms, 48 k-points, 384-point k-mesh for the density of states, spin-polarised): 21 min on 16 vCPUs (AMD EPYC)."]}}